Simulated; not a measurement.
{"formula": "Ca6Si2NF", "space_group": "Fm-3m", "property": "infrared spectrum", "method": {"name": "r²SCAN, from the harmonic vibrations at Γ and the Born charges", "program": "dft", "known_error": "In our tests of r²SCAN on 200 measured infrared and Raman lines of 41 crystals, half of the frequencies were within 1.6% and nine in ten within 7%, soft ones worst, but no intensity was compared with a measurement."}, "notes": ["By symmetry, the optical modes are A1g + Eg + 2T2g, seen in Raman spectra alone; 4T1u, seen in infrared spectra alone; and T1g + T2u, seen in neither.", "Only a few kinds of bond are examined in naming a mode's motion, so it may also stretch others.", "The lines are at their harmonic, transverse frequencies, and a negative one is imaginary. Stability away from Γ wasn't calculated. Intensities are areas, averaged over directions and for a mole of the formula as it's written. A relative one has the largest as 100, and is null where symmetry forbids the line. Only the main shares of the kinetic energy are given."], "caution": "Some of these results are doubtful; see the notes after them.", "values": {"infrared_active_lines": 4, "strongest_line_cm-1": null, "as_calculated_for_the_unstable_structure": {"strongest_line_cm-1": 146, "its_intensity_km_per_mol": 5370, "total_intensity_km_per_mol": 8981, "highest_polar_longitudinal_frequency_cm-1": 494, "lines": [{"frequency_cm-1": -57, "symmetry": "T1g", "relative_intensity": null, "raman_active": false, "kinetic_energy": "Ca 100%"}, {"frequency_cm-1": 124, "symmetry": "T2u", "relative_intensity": null, "raman_active": false, "kinetic_energy": "Ca 100%"}, {"frequency_cm-1": 146, "symmetry": "T1u", "relative_intensity": 100, "raman_active": false, "kinetic_energy": "Si 76%, Ca 23%"}, {"frequency_cm-1": 176, "symmetry": "T2g", "relative_intensity": null, "raman_active": true, "kinetic_energy": "Si 81%, Ca 19%"}, {"frequency_cm-1": 213, "symmetry": "T2g", "relative_intensity": null, "raman_active": true, "kinetic_energy": "Ca 81%, Si 19%"}, {"frequency_cm-1": 225, "symmetry": "Eg", "relative_intensity": null, "raman_active": true, "kinetic_energy": "Ca 100%"}, {"frequency_cm-1": 243, "symmetry": "T1u", "relative_intensity": 16, "raman_active": false, "kinetic_energy": "F 75%, Ca 18%", "motion": "stretches Ca–F"}, {"frequency_cm-1": 271, "symmetry": "T1u", "relative_intensity": 0, "raman_active": false, "kinetic_energy": "Ca 79%, F 18%", "motion": "stretches Ca–F"}, {"frequency_cm-1": 367, "symmetry": "A1g", "relative_intensity": null, "raman_active": true, "kinetic_energy": "Ca 100%"}, {"frequency_cm-1": 475, "symmetry": "T1u", "relative_intensity": 51, "raman_active": false, "kinetic_energy": "N 91%", "motion": "stretches Ca–N"}]}}, "structure": {"cell": {"a": 9.524}, "sites": [["Ca", "24e", 0.2426, 0, 0], ["Si", "8c", 0.25, 0.25, 0.25], ["N", "4a", 0, 0, 0], ["F", "4b", 0.5, 0.5, 0.5]], "relaxed_in": "r²SCAN", "starting_structure": "a calculated one from the Alexandria database"}, "ground_state": {"method": "r²SCAN", "program": "dft", "energy_above_hull_meV_per_atom": 0, "magnetic_order": "none"}, "notes_on_the_results": {"notes": ["No line or strength counts as a value, since the structure is unstable.", "The Born charges, as means over directions and each element's atoms, are 2.27 for Ca, −3.84 for Si, −3.60 for N and −2.37 for F. A line's dipole needn't follow from the mean Born charges, since their principal values run from 1.65 to 2.58 for Ca. A flat surface's strongest phonon polariton, at which the permittivity is −1, lies at 493 cm⁻¹, and most of its motion is that of lines of higher frequency than the one at 146 cm⁻¹.", "An imaginary frequency means that in r²SCAN the crystal would distort along that vibration. Moving the atoms along the vibration at 57i cm⁻¹ would lower the space group to I4/m, R-3 or C2/m, or further, depending on how its components are combined.", "The remaining notes are on the crystal's structure and ground state.", "In r²SCAN, a gap as narrow as this crystal's is often half the real one, or less."]}, "run_times": {"this_property": ["r²SCAN DFPT Γ-point phonons, permittivity and Born charges with their ground state (10 atoms, 6×6×6 k-mesh, 13×13×13 k-mesh for the density and further k-points of its own for the field's response): 75 s on 16 vCPUs (AMD EPYC)."]}}